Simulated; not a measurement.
{"step": "Ru(tmm)* + O* → Ru* + CH2C(CH2)CH2O*", "abbreviations": {"tmm": "trimethylenemethane, C4H6"}, "face": "Ru(10-11)", "about": "Part of a network of reactions for the thermal atomic layer deposition of Ru on itself. The slab was cut from the crystal at rev-vdW-DF2's lattice (a = 2.711, c = 4.276 Å), and is 6.5 Å thick, with its lowest 50% of atoms held. In rev-vdW-DF2 its surface energy is 10% above that of the lowest face that was tried, (0001). In rev-vdW-DF2's tests of this slab with Cl, CO and an adatom, a finer k-mesh than the energies' moved an energy of adsorption by up to 0.02 eV (1.0%), a wider cell (where the site was the same) by 0.008 eV (0.4%), and more held layers by 0.09 eV (4.8%), where the percentages are of those energies' mean size.", "method": "Plane-wave PAW DFT in our DFT code. rev-vdW-DF2 made the structures and vibrations, from starts that learned potentials proposed, and r²SCAN+rVV10, optB88-vdW and RPBE are single points on those structures. optB88-vdW is close kin to rev-vdW-DF2, so their agreement shows little, and RPBE has no dispersion, so it binds large fragments too weakly. A star marks what is adsorbed. Each fragment is alone in its cell on a clean face, where a film that grows is crowded and rough. Energies are electronic, with no zero-point energy unless they say so. The slab is Ru56, with its lowest 28 atoms held, in a cell of 0.93 nm² by 22.5 Å, with a dipole correction. Its k-mesh is 2×2 shifted for structures and 3×3 for energies, which are extrapolated from a Gaussian smearing of 0.2 eV. Each energy had a search for lower electronic states. rev-vdW-DF2's also tested for a magnet, and the other methods have spin only where it found one. Wavenumbers are with the slab held still, so by the reduced mass the stretch of a bond to one of its atoms is too low, by up to about half where that atom is much the lighter. Reactants and products are each at their lowest found, and apart, from runs that aren't among those timed here. Atoms count as bonded within 1.22 times the sum of their covalent radii plus 0.1 Å, and hollows of different stacking aren't told apart.", "search": "The learned potential PET-MAD began 64 scans, and refined the lowest, which it also tried at 24 other places. Another learned potential climbed from 32 copies of the lowest tops. DFT tried 2 of the lowest paths, and a lower one may exist. Moves between sites and conformers are taken to be faster than the step. One calculator jumped between all these structures, which is the likely cause of any warning on its trajectory's energy.", "known_errors": ["Against 15 barriers of small molecules on Ru, Rh, Ir and NiAl, derived from measurements (three are those of functionals that match molecular beams, one of them RPBE), the mean absolute error was 0.41 eV (46% of the mean size) in rev-vdW-DF2, 0.50 (55%) in r²SCAN+rVV10, 0.35 (39%) in optB88-vdW and 0.16 (18%) in RPBE. On average rev-vdW-DF2 put the 7 from the gas 0.56 eV (77%) too low, the 5 splittings on the surface 0.29 eV (31%) too low and the 3 recombinations 0.28 eV (22%) too high. In rev-vdW-DF2, 29 differences between them of over 0.2 eV (0.87 on average) were 58% off, and 86% had the right sign. So rev-vdW-DF2 missed our pass mark (0.2 eV and 25%, with differences under 50% off and 85% right in sign). RPBE met it. Trends between faces are barely tested. No measured case had a halogen, a precursor or a large ligand, or was on Mo or a silicide.", "In all 26 whole reactions that were checked against tabulated enthalpies (of metal halides, carbonyls and RuO₄), all four methods put the way from the gaseous precursor to the film too far uphill, by a mean 1.6 to 1.9 eV a molecule (47% to 57% of the mean size). Their spread doesn't show this error, and how it's shared among the steps is unknown.", "A random 162 steps were searched again on PET-MAD alone, about three times as hard and from another seed. In rev-vdW-DF2 its top was over 0.1 eV lower (about 14% of a typical barrier) in 24, and that much higher in 11. Only 10 of the lower ones were converged saddles that lead to the products, and those were at most 0.5 eV lower.", "As a test of the program alone, VASP made r²SCAN+rVV10 single points on the same structures for 1099 steps of smaller fragments without spin. Its barriers differed from our DFT code's by a mean 0.004 eV (0.6% of their mean size), and by at most 0.03."], "outcome": "The top is a saddle that was converged on DFT's forces, with a negative curvature along its mode. DFT relaxations from its two sides gave the structures before and after it. Those could stop at 0.05 eV/Å, so either may be a shelf and no true minimum. It's the highest point of a path of several stages, not all of which DFT followed.", "top_above_the_reactants_eV": {"r²SCAN+rVV10": 2.42, "optB88-vdW": 2.05}, "reaction_energy_eV": {"rev-vdW-DF2": 1.0, "r²SCAN+rVV10": 1.1, "optB88-vdW": 1.01, "RPBE": 1.15, "range": "0.15 eV, 14% of their mean size (0.10 eV without RPBE)", "signs": "agree"}, "rates": {"about": "By transition-state theory, at kT/h over the highest in free energy of the top and the two sides, with no tunnelling, diffusion or count of equivalent paths. Where two fragments meet, a constant is per site, and is to be multiplied by both coverages. The adsorbate's atoms vibrate harmonically on a rigid slab, with imaginary modes and those under 50 cm⁻¹ raised to that, which understates the entropy of what is loosely bound.", "°C": [200, 300, 400], "forward": {"rev-vdW-DF2_zero_point_change_to_the_top_eV": -0.02, "rev-vdW-DF2_prefactor_over_the_top_at_300_°C_per_s": "2.2e+13", "log10_rate_constant_per_s": {"rev-vdW-DF2": [-9.7, -5.7, -2.8], "r²SCAN+rVV10": [-12.3, -7.8, -4.6], "optB88-vdW": [-8.4, -4.6, -1.9], "RPBE": [-9.8, -5.7, -2.8], "range": [3.9, 3.2, 2.7], "range_without_RPBE": [3.9, 3.2, 2.7]}}, "backward": {"rev-vdW-DF2_zero_point_change_to_the_top_eV": -0.06, "rev-vdW-DF2_prefactor_over_the_top_at_300_°C_per_s": "2.7e+13", "log10_rate_constant_per_s": {"rev-vdW-DF2": [1.4, 3.6, 5.1], "r²SCAN+rVV10": [-0.1, 2.3, 4.0], "optB88-vdW": [2.9, 4.8, 6.2], "RPBE": [3.0, 4.9, 6.3], "range": [3.1, 2.6, 2.3], "range_without_RPBE": [3.0, 2.5, 2.2]}}}, "in_rev-vdW-DF2": {"apart": {"Ru(tmm)*": "Ru to 4 Ru; C to 1 Ru (×2); C to 2 Ru", "O*": "O to 3 Ru", "Ru*": "Ru to 4 Ru", "CH2C(CH2)CH2O*": "C to 1 Ru (×2); C to 2 Ru; H to 1 Ru; O to 2 Ru"}, "along_the_path": {"before": {"eV_against_the_top_on_the_structures_mesh": -1.48, "parting_Ru1–C2_Å": 2.1, "forming_C9–O12_Å": 3.0, "bonded": "Ru to 4 Ru; C to 1 Ru (×2); C to 2 Ru; O to 3 Ru"}, "top": {"eV_against_the_top_on_the_structures_mesh": 0.0, "parting_Ru1–C2_Å": 2.09, "forming_C9–O12_Å": 1.96, "bonded": "Ru to 4 Ru; C to 1 Ru (×2); O to 3 Ru"}, "after": {"eV_against_the_top_on_the_structures_mesh": -0.54, "parting_Ru1–C2_Å": 2.08, "forming_C9–O12_Å": 1.45, "bonded": "Ru to 4 Ru; C to 1 Ru (×2); O to 2 Ru"}}, "at_the_top": {"bonds_to_the_slab_Å": {"Ru1–Ru(s)": [2.38, 2.5, 2.63, 2.7], "C5–Ru(s)": [2.34], "C6–Ru(s)": [2.13], "O12–Ru(s)": [2.01, 2.08, 2.17]}, "own_bonds_Å": {"Ru1–C2": 2.09, "C2–C5": 1.48, "C5–C6": 1.46, "C5–C9": 1.43}, "bader_charge_e": -0.86, "bader_charges_e": {"Ru1": 0.12, "C2": -0.2, "C5": -0.06, "C6": -0.15, "C9": 0.08, "O12": -0.84}, "work_function_eV": {"clean": 5.2, "with_it": 4.24}, "d_band_centre_of_the_bonded_atoms_when_clean_eV": -1.38, "largest_move_of_a_slab_atom_Å": 0.2, "wavenumbers_cm-1": "411i 63 92 108 120 152 196 252 298 329 400 414 436 447 504 589 680 781 838 897 947 967 974 1015 1023 1261 1301 1359 1398 1437 2727 2969 2976 3020 3046 3111", "structure_Å": "Ru1 0.00 0.00 1.58; C2 1.76 -0.25 2.68; H3 1.21 0.21 3.54; H4 1.88 -1.34 2.83; C5 3.03 0.46 2.42; C6 4.29 -0.26 2.20; H7 4.31 -1.31 2.52; H8 5.21 0.27 2.46; C9 3.05 1.86 2.70; H10 4.01 2.39 2.66; H11 2.31 2.27 3.38; O12 2.08 2.74 1.24; Ru(s) 1.40 1.43 -0.23; Ru(s) 1.40 -1.26 -0.26; Ru(s) -1.25 1.53 0.05; Ru(s) -1.24 -1.34 0.05; Ru(s) 3.66 0.08 0.20; Ru(s) 1.40 4.17 -0.24; Ru(s) 3.65 2.82 -0.02"}}, "run_times": ["a search for a fragment's poses with the learned potential PET-MAD (67 atoms): 511 s on 16 vCPUs (AMD EPYC).", "a search for a step's saddles with the learned potential PET-MAD (68 atoms): 3,177 s on 16 vCPUs (Intel Xeon).", "rev-vdW-DF2 search for a saddle and its ends in our DFT code, with the learned potential PET-MAD choosing the steps, 2 runs (68 atoms): 478 to 907 s each on 16 vCPUs (AMD EPYC, Intel Xeon).", "rev-vdW-DF2 relaxation of a slab in our DFT code (56 atoms): 27 s on 16 vCPUs (AMD EPYC).", "rev-vdW-DF2 single point on a slab in our DFT code, with a search for lower electronic states, 3 runs (56 to 68 atoms): 19 to 520 s each on 16 vCPUs (AMD EPYC, Intel Xeon).", "r²SCAN+rVV10 single point on a slab in our DFT code, with a search for lower electronic states, 2 runs (56 to 68 atoms): 134 to 245 s each on 16 vCPUs (AMD EPYC, Intel Xeon).", "optB88-vdW single point on a slab in our DFT code, with a search for lower electronic states, 2 runs (56 to 68 atoms): 45 s each on 16 vCPUs (AMD EPYC).", "RPBE single point on a slab in our DFT code, with a search for lower electronic states, 2 runs (56 to 68 atoms): 65 to 109 s each on 16 vCPUs (Intel Xeon).", "searches for saddles and their ends with a learned potential, and not DFT (68 atoms): 16 s on one shared H100.", "rev-vdW-DF2 force constants of an adsorbate by finite differences in our DFT code, 2 runs (68 atoms): 450 to 531 s each on 16 vCPUs (AMD EPYC)."]}